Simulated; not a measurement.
{"formula": "Ga2BiP", "space_group": "I-42d", "property": "band gap under pressure", "method": {"name": "r²SCAN+rVV10, from cells of slightly less and more volume with the shape and atoms relaxed, at 0 K", "program": "dft", "known_error": "In our tests of r²SCAN on nine mostly stiff crystals without moments, the gap's dE/d ln V was on average 1.0 eV from the measured one and its dE/dP 7 meV per GPa, though a soft crystal's error per GPa can be many times that."}, "notes": ["The remaining notes are on the crystal's structure and ground state.", "Without spin–orbit coupling, the gap in r²SCAN+rVV10 of a compound of Pb, Bi or Po can be far wider than the real one, as it is in PbTe and Bi₂Te₃.", "With spin–orbit coupling a gap in r²SCAN+rVV10 is usually too narrow, so it needn't be nearer the real one than the gap without."], "caution": "Some of these results are doubtful; see the notes after them.", "structure": {"cell": {"a": 5.877, "c": 11.577}, "sites": [["Ga", "8d", 0.298, 0.25, 0.125], ["Bi", "4a", 0, 0, 0], ["P", "4b", 0, 0, 0.5]], "relaxed_in": "r²SCAN+rVV10", "starting_structure": "a calculated one from the Alexandria database"}, "values": {"gap_slope_with_pressure_meV_per_GPa": 123, "gap_slope_with_log_volume_eV": -7.82, "least_direct_gap_slope_with_log_volume_eV": -7.82, "hydrostatic_bulk_modulus_GPa": 63.5}, "ground_state": {"method": "r²SCAN+rVV10", "program": "dft", "energy_above_hull_meV_per_atom": 57, "band_gap_eV": 0.24, "band_gap_with_spin_orbit_eV": 0.0, "magnetic_order": "none"}, "notes_on_the_results": {"notes": ["With 1% less and more volume (steps of 0.01 in ln V), and the shape and atoms relaxed, the pressure changes by +0.65 and −0.62 GPa, which is a bulk modulus of 63.5 GPa. Each 1% of volume changes a by 0.34% and c by 0.32%.", "The r²SCAN+rVV10 gap changes by +79 meV when squeezed and by −78 meV when stretched, so dE/d ln V is −7.82 eV and dE/dP is 123.2 meV per GPa.", "The gap stays direct, so the least direct gap has nearly the same slope.", "Spin–orbit coupling closes the gap in r²SCAN+rVV10, so these values, which leave it out, may be far off."]}, "run_times": {"this_property": ["r²SCAN+rVV10 relaxation in a fixed cell, 5 runs (8 atoms, 200 k-points): from 6 s (1 step) to 14 s (3 steps) on 16 vCPUs (AMD EPYC), summing to 56 s.", "r²SCAN+rVV10 single point with band energies, 3 runs (8 atoms, 147 k-points, bands at 70 k-points): 20 to 21 s each on 4 vCPUs (AMD EPYC), summing to 62 s.", "Together these used 19 vCPU-minutes."]}}